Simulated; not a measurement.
{"formula": "Ho2Te3", "space_group": "Fddd", "property": "orbital make-up of the electronic states", "method": {"name": "r²SCAN+rVV10, with Löwdin's projections of the states", "program": "our DFT code", "known_error": "In our tests on 61 crystals, our DFT code and VASP agreed within 0.05 eV on a centre and 1 point on a share nine times in ten, but another choice of orbitals often changes a share by 10 to 60% of itself, and typically moves a centre by 0.1 eV, or by 0.3 for an early metal's d and 0.7 for a metal's p."}, "notes": ["Our DFT code projects the states on free atoms' orbitals, made orthogonal by Löwdin's method, and our own script averages over energy, so counts and shares are approximate.", "A shell's centre is the mean energy of the middle 80% of its filled states, over all its element's atoms, and its marks are the means around their 10% and 90% points. Its count includes its share of the bonds, so a formally empty shell has one too.", "Energies are from the valence-band top, and states are counted down to −17 eV. A shell may have gaps between its marks, so its centre is a mean and needn't be a level. Weight in a distant band can pull a mark far out, and the centre too.", "The shares of the highest filled and the lowest empty state are means over any states that are degenerate with them. Those within 0.3 eV can differ, since a flatter band nearby can outweigh that state.", "The rest of the states lies in shells that aren't named, such as most elements' outer s, or in no orbital, as between the atoms. Most metals' empty p shells aren't projected on, so their neighbours' counts and shares take in part of that weight.", "The d shell of Ho is wide enough to take in part of the neighbours' states, so its weight in the filled states can be too high.", "These states are calculated without spin–orbit coupling, which would split Te 5p.", "The remaining notes are on the crystal's structure and ground state.", "Ho is calculated as trivalent, with its 4f electrons held in the core, so their moment and levels are left out. Its PAW file is pslibrary's, regenerated with an added f projector that was set by agreement with VASP.", "Without spin–orbit coupling, a narrow gap in r²SCAN+rVV10 of a compound of Sb, Te, Hg or Tl can be too wide as well as too narrow.", "With spin–orbit coupling a gap in r²SCAN+rVV10 is usually too narrow, so it needn't be nearer the real one than the gap without.", "The ground state's values with spin–orbit coupling are our DFT code's without it, plus the changes that VASP finds in r²SCAN, since our DFT code can't add it with our PAW files that hold 4f electrons in the core."], "caution": "The crystal's structure or ground state is in some doubt; see the notes after the results.", "values": {"filled_shells": {"Ho 5d": {"electrons_per_atom": 1.9, "centre_eV": null, "lower_mark_eV": null, "upper_mark_eV": -1.2}, "Te 5s": {"electrons_per_atom": 1.7, "centre_eV": -10.57, "lower_mark_eV": -11.0, "upper_mark_eV": -9.5}, "Te 5p": {"electrons_per_atom": 4.6, "centre_eV": -2.13, "lower_mark_eV": -3.5, "upper_mark_eV": -0.9}}, "shares_within_0.3_eV_of_the_valence_band_top_percent": {"Te 5p": 92, "Ho 5d": 6, "the rest": 1}, "shares_within_0.3_eV_of_the_conduction_band_bottom_percent": {"Ho 5d": 88, "Te 5p": 8, "the rest": 5}, "shares_of_the_highest_filled_state_percent": {"Te 5p": 98, "the rest": 1}, "shares_of_the_lowest_empty_state_percent": {"Ho 5d": 91, "Te 5p": 4, "the rest": 5}}, "structure": {"origin_choice": 2, "cell": {"a": 8.617, "b": 12.164, "c": 25.81}, "sites": [["Ho", "16g", 0.125, 0.125, 0.0421], ["Ho", "16g", 0.125, 0.125, 0.3754], ["Te", "16e", 0.3778, 0.125, 0.125], ["Te", "32h", 0.1245, 0.3758, 0.2082]], "relaxed_in": "r²SCAN+rVV10", "starting_structure": "a calculated one from the Materials Project"}, "ground_state": {"method": "r²SCAN+rVV10", "program": "our DFT code", "energy_above_hull_meV_per_atom": 0, "magnetic_order_without_4f_moments": "none"}, "notes_on_the_results": {"notes": ["Part of Ho 5d lies far down, among the s bands, which pull its lower mark down to −9.3 eV, and can pull its centre too, which comes out at −2.86 eV, so neither is given as a value.", "The remaining notes are on the crystal's structure and ground state.", "Learned potentials relaxed some other structures of this formula and put them higher, and DFT didn't calculate them, so one may still be lower.", "The ground state's band edges weren't searched for again with spin–orbit coupling, so its gap with that may be too wide."]}, "run_times": {"this_property": ["Our DFT code, r²SCAN+rVV10 single point with density of states (20 atoms, 5×5×5 k-mesh, 8×8×8 k-mesh for the density of states): 1.7 min on 16 vCPUs (AMD EPYC)."]}}